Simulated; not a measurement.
{"material": "amorphous La₀.₈Be₀.₂O₁.₄ on 4H-SiC", "family": "amorphous insulators on GaN and silicon carbide", "design": {"channel": "4H-SiC", "host": "La", "guest": "Be", "share": 0.2, "nitrogen": 0}, "what": "one periodic stack of amorphous La₀.₈Be₀.₂O₁.₄ and 4H-SiC(0001), with two interfaces", "formula": "Be8La32C120H24O68Si120", "method": "Quenched from the melt with the learned potential PET-MAD, and partly relaxed in r²SCAN with the channel's inner planes held. The barriers use this stack's line-up, HSE06 edges for the channel, and dielectric-dependent PBE0 edges for the vibrating glass. The channel is two mirrored halves, whose backs are capped with hydrogen and face each other across a gap.", "check_against_measurements": {"summary": "Barriers for holes were compared with 18 photoemission values from three groups, mostly of simple oxides on GaN. A change of insulator within one group's values was 0.63 eV off, against 1.03 eV for predicting no change, but among the metal oxides alone it was hardly better than predicting no change. Barriers for electrons failed the same check (1.6 eV off, no better than no change), and oxynitrides, the interface's own dipole and the other properties are unchecked.", "properties": {"barrier for holes": {"bar": "missed, with an error in a change of 0.63 eV, where 0.5 was allowed and predicting no change gives 1.03", "least_change_taken_as_resolved": "0.65 eV"}}, "failed": {"barrier for electrons": "an error in a change of 1.63 eV, against a bar of 0.50 and 1.60 for predicting no change"}}, "known_limit": "Against 12 measured cases on GaN and SiC, ten of this method's conduction edges were within about 0.8 eV, as often high as low. MgO's was about 3 eV too low, and that of an oxide of Al and Ti 1.5 eV too high. So a change in the barrier for electrons between insulators was no better than predicting none.", "caveats": ["By our own rule, a cell is partly crystallised if its cations' strongest Bragg peak is over half a perfect crystal's. Glassy ones have 0.15 to 0.4 of it, and some lie between.", "The hybrid's gaps of these glasses can miss those of real films by about 2 eV either way. Silica's is 9.9 eV against a measured 8.9 (Afanas'ev and Stesmans, 2000), and MgO's barriers on GaN are 2.3 eV for holes and 0.1 for electrons, against a measured 1.2 and 2.8 (Supardan and colleagues, 2019)."], "quench_ps": 13.8, "partly_crystallised": false, "strongest_bragg_peak_of_the_cations": 0.284, "barriers_ev": {"electrons": -0.017, "holes": 2.115}, "r2scan_gap_at_one_k_point_ev": 2.103, "largest_force_left_ev_angstrom": 0.219, "structure_from_learned_potential": {"lattice_angstrom": [[9.228, 5.328, 0.0], [-9.228, 5.328, 0.0], [0.0, 0.0, 46.371]], "sites_fractional": [["Si", 0.9971, 0.4981, 0.5915], ["Si", 0.1647, 0.8271, 0.5907], ["Si", 0.9984, 0.9969, 0.5915], ["Si", 0.1668, 0.3359, 0.5935], ["Si", 0.3353, 0.6676, 0.5889], ["Si", 0.3329, 0.1676, 0.5927], ["Si", 0.4991, 0.4991, 0.59], ["Si", 0.6605, 0.8286, 0.5917], ["Si", 0.4999, 0.0025, 0.5905], ["Si", 0.6647, 0.3316, 0.5899], ["Si", 0.8325, 0.67, 0.5898], ["Si", 0.8274, 0.165, 0.5905], ["C", 0.165, 0.6624, 0.5771], ["C", 0.3307, 0.9994, 0.5783], ["C", 0.165, 0.1671, 0.5792], ["C", 0.3317, 0.4979, 0.5771], ["C", 0.5003, 0.8361, 0.5768], ["C", 0.4981, 0.3321, 0.5777], ["C", 0.6649, 0.6664, 0.5769], ["C", 0.8305, 0.997, 0.5788], ["C", 0.6648, 0.1669, 0.576], ["C", 0.8319, 0.501, 0.5778], ["C", 0.0009, 0.8336, 0.577], ["C", 0.9984, 0.3316, 0.5785], ["Si", 0.1662, 0.6657, 0.5365], ["Si", 0.3328, 0.0001, 0.5371], ["Si", 0.1663, 0.167, 0.5375], ["Si", 0.3324, 0.4989, 0.5366], ["Si", 0.5005, 0.8342, 0.5364], ["Si", 0.4993, 0.3328, 0.5367], ["Si", 0.6662, 0.6668, 0.5364], ["Si", 0.8326, 0.9992, 0.5372], ["Si", 0.6663, 0.1666, 0.5361], ["Si", 0.8332, 0.5002, 0.5367], ["Si", 0.0004, 0.8337, 0.5365], ["Si", 0.0002, 0.3332, 0.5372], ["C", 0.1667, 0.5, 0.5232], ["C", 0.3333, 0.8333, 0.5232], ["C", 0.1667, 1.0, 0.5232], ["C", 0.3333, 0.3333, 0.5232], ["C", 0.5, 0.6667, 0.5232], ["C", 0.5, 0.1667, 0.5232], ["C", 0.6667, 0.5, 0.5232], ["C", 0.8333, 0.8333, 0.5232], ["C", 0.6667, 1.0, 0.5232], ["C", 0.8333, 0.3333, 0.5232], ["C", 0.0, 0.6667, 0.5232], ["C", 0.0, 0.1667, 0.5232], ["Si", 0.1667, 0.5, 0.4824], ["Si", 0.3333, 0.8333, 0.4824], ["Si", 0.1667, 1.0, 0.4824], ["Si", 0.3333, 0.3333, 0.4824], ["Si", 0.5, 0.6667, 0.4824], ["Si", 0.5, 0.1667, 0.4824], ["Si", 0.6667, 0.5, 0.4824], ["Si", 0.8333, 0.8333, 0.4824], ["Si", 0.6667, 1.0, 0.4824], ["Si", 0.8333, 0.3333, 0.4824], ["Si", 0.0, 0.6667, 0.4824], ["Si", 0.0, 0.1667, 0.4824], ["C", 0.1667, 0.6667, 0.4688], ["C", 0.3333, 0.0, 0.4688], ["C", 0.1667, 0.1667, 0.4688], ["C", 0.3333, 0.5, 0.4688], ["C", 0.5, 0.8333, 0.4688], ["C", 0.5, 0.3333, 0.4688], ["C", 0.6667, 0.6667, 0.4688], ["C", 0.8333, 0.0, 0.4688], ["C", 0.6667, 0.1667, 0.4688], ["C", 0.8333, 0.5, 0.4688], ["C", 0.0, 0.8333, 0.4688], ["C", 0.0, 0.3333, 0.4688], ["Si", 0.1667, 0.6667, 0.4281], ["Si", 0.3333, 0.0, 0.4281], ["Si", 0.1667, 0.1667, 0.4281], ["Si", 0.3333, 0.5, 0.4281], ["Si", 0.5, 0.8333, 0.4281], ["Si", 0.5, 0.3333, 0.4281], ["Si", 0.6667, 0.6667, 0.4281], ["Si", 0.8333, 0.0, 0.4281], ["Si", 0.6667, 0.1667, 0.4281], ["Si", 0.8333, 0.5, 0.4281], ["Si", 0.0, 0.8333, 0.4281], ["Si", 0.0, 0.3333, 0.4281], ["C", 1.0, 0.5, 0.4146], ["C", 0.1667, 0.8333, 0.4146], ["C", 0.0, 0.0, 0.4146], ["C", 0.1667, 0.3333, 0.4146], ["C", 0.3333, 0.6667, 0.4146], ["C", 0.3333, 0.1667, 0.4146], ["C", 0.5, 0.5, 0.4146], ["C", 0.6667, 0.8333, 0.4146], ["C", 0.5, 1.0, 0.4146], ["C", 0.6667, 0.3333, 0.4146], ["C", 0.8333, 0.6667, 0.4146], ["C", 0.8333, 0.1667, 0.4146], ["Si", 1.0, 0.5, 0.3738], ["Si", 0.1667, 0.8333, 0.3738], ["Si", 0.0, 0.0, 0.3738], ["Si", 0.1667, 0.3333, 0.3738], ["Si", 0.3333, 0.6667, 0.3738], ["Si", 0.3333, 0.1667, 0.3738], ["Si", 0.5, 0.5, 0.3738], ["Si", 0.6667, 0.8333, 0.3738], ["Si", 0.5, 1.0, 0.3738], ["Si", 0.6667, 0.3333, 0.3738], ["Si", 0.8333, 0.6667, 0.3738], ["Si", 0.8333, 0.1667, 0.3738], ["C", 0.1667, 0.6667, 0.3602], ["C", 0.3333, 0.0, 0.3602], ["C", 0.1667, 0.1667, 0.3602], ["C", 0.3333, 0.5, 0.3602], ["C", 0.5, 0.8333, 0.3602], ["C", 0.5, 0.3333, 0.3602], ["C", 0.6667, 0.6667, 0.3602], ["C", 0.8333, 0.0, 0.3602], ["C", 0.6667, 0.1667, 0.3602], ["C", 0.8333, 0.5, 0.3602], ["C", 0.0, 0.8333, 0.3602], ["C", 0.0, 0.3333, 0.3602], ["H", 0.1667, 0.6667, 0.3371], ["H", 0.3333, 0.0, 0.3371], ["H", 0.1667, 0.1667, 0.3371], ["H", 0.3333, 0.5, 0.3371], ["H", 0.5, 0.8333, 0.3371], ["H", 0.5, 0.3333, 0.3371], ["H", 0.6667, 0.6667, 0.3371], ["H", 0.8333, 0.0, 0.3371], ["H", 0.6667, 0.1667, 0.3371], ["H", 0.8333, 0.5, 0.3371], ["H", 0.0, 0.8333, 0.3371], ["H", 0.0, 0.3333, 0.3371], ["Si", 0.0003, 0.4971, 0.9992], ["Si", 0.1694, 0.8353, 0.9988], ["Si", 0.997, 0.9994, 0.9995], ["Si", 0.1693, 0.3337, 0.9996], ["Si", 0.3338, 0.6682, 0.9993], ["Si", 0.3413, 0.1697, 0.0007], ["Si", 0.5055, 0.504, 0.998], ["Si", 0.6659, 0.8398, 0.0016], ["Si", 0.5047, 0.0038, 0.0015], ["Si", 0.6669, 0.3337, 0.9979], ["Si", 0.8361, 0.6699, 0.9983], ["Si", 0.834, 0.1685, 0.0038], ["C", 0.1661, 0.6668, 0.0126], ["C", 0.3357, 0.0002, 0.0135], ["C", 0.1689, 0.1655, 0.0124], ["C", 0.3365, 0.5018, 0.0125], ["C", 0.498, 0.8346, 0.0142], ["C", 0.5042, 0.338, 0.0132], ["C", 0.6696, 0.6714, 0.0124], ["C", 0.835, 0.0013, 0.015], ["C", 0.6672, 0.1704, 0.0148], ["C", 0.8335, 0.5007, 0.0118], ["C", 0.0022, 0.835, 0.0126], ["C", 0.0037, 0.3346, 0.0141], ["Si", 0.1663, 0.6667, 0.0538], ["Si", 0.3335, 0.9996, 0.0544], ["Si", 0.167, 0.1664, 0.0539], ["Si", 0.3341, 0.5003, 0.0537], ["Si", 0.4992, 0.8333, 0.0547], ["Si", 0.5011, 0.3346, 0.054], ["Si", 0.6671, 0.6671, 0.0538], ["Si", 0.8339, 0.9998, 0.0551], ["Si", 0.6662, 0.1678, 0.0549], ["Si", 0.833, 0.5, 0.0535], ["Si", 0.0003, 0.8334, 0.0538], ["Si", 0.0012, 0.3342, 0.0546], ["C", 0.1667, 0.5, 0.0678], ["C", 0.3333, 0.8333, 0.0678], ["C", 0.1667, 1.0, 0.0678], ["C", 0.3333, 0.3333, 0.0678], ["C", 0.5, 0.6667, 0.0678], ["C", 0.5, 0.1667, 0.0678], ["C", 0.6667, 0.5, 0.0678], ["C", 0.8333, 0.8333, 0.0678], ["C", 0.6667, 1.0, 0.0678], ["C", 0.8333, 0.3333, 0.0678], ["C", 0.0, 0.6667, 0.0678], ["C", 0.0, 0.1667, 0.0678], ["Si", 0.1667, 0.5, 0.1086], ["Si", 0.3333, 0.8333, 0.1086], ["Si", 0.1667, 1.0, 0.1086], ["Si", 0.3333, 0.3333, 0.1086], ["Si", 0.5, 0.6667, 0.1086], ["Si", 0.5, 0.1667, 0.1086], ["Si", 0.6667, 0.5, 0.1086], ["Si", 0.8333, 0.8333, 0.1086], ["Si", 0.6667, 1.0, 0.1086], ["Si", 0.8333, 0.3333, 0.1086], ["Si", 0.0, 0.6667, 0.1086], ["Si", 0.0, 0.1667, 0.1086], ["C", 0.1667, 0.6667, 0.1222], ["C", 0.3333, 0.0, 0.1222], ["C", 0.1667, 0.1667, 0.1222], ["C", 0.3333, 0.5, 0.1222], ["C", 0.5, 0.8333, 0.1222], ["C", 0.5, 0.3333, 0.1222], ["C", 0.6667, 0.6667, 0.1222], ["C", 0.8333, 0.0, 0.1222], ["C", 0.6667, 0.1667, 0.1222], ["C", 0.8333, 0.5, 0.1222], ["C", 0.0, 0.8333, 0.1222], ["C", 0.0, 0.3333, 0.1222], ["Si", 0.1667, 0.6667, 0.1629], ["Si", 0.3333, 0.0, 0.1629], ["Si", 0.1667, 0.1667, 0.1629], ["Si", 0.3333, 0.5, 0.1629], ["Si", 0.5, 0.8333, 0.1629], ["Si", 0.5, 0.3333, 0.1629], ["Si", 0.6667, 0.6667, 0.1629], ["Si", 0.8333, 0.0, 0.1629], ["Si", 0.6667, 0.1667, 0.1629], ["Si", 0.8333, 0.5, 0.1629], ["Si", 0.0, 0.8333, 0.1629], ["Si", 0.0, 0.3333, 0.1629], ["C", 1.0, 0.5, 0.1764], ["C", 0.1667, 0.8333, 0.1764], ["C", 0.0, 0.0, 0.1764], ["C", 0.1667, 0.3333, 0.1764], ["C", 0.3333, 0.6667, 0.1764], ["C", 0.3333, 0.1667, 0.1764], ["C", 0.5, 0.5, 0.1764], ["C", 0.6667, 0.8333, 0.1764], ["C", 0.5, 1.0, 0.1764], ["C", 0.6667, 0.3333, 0.1764], ["C", 0.8333, 0.6667, 0.1764], ["C", 0.8333, 0.1667, 0.1764], ["Si", 1.0, 0.5, 0.2172], ["Si", 0.1667, 0.8333, 0.2172], ["Si", 0.0, 0.0, 0.2172], ["Si", 0.1667, 0.3333, 0.2172], ["Si", 0.3333, 0.6667, 0.2172], ["Si", 0.3333, 0.1667, 0.2172], ["Si", 0.5, 0.5, 0.2172], ["Si", 0.6667, 0.8333, 0.2172], ["Si", 0.5, 1.0, 0.2172], ["Si", 0.6667, 0.3333, 0.2172], ["Si", 0.8333, 0.6667, 0.2172], ["Si", 0.8333, 0.1667, 0.2172], ["C", 0.1667, 0.6667, 0.2308], ["C", 0.3333, 0.0, 0.2308], ["C", 0.1667, 0.1667, 0.2308], ["C", 0.3333, 0.5, 0.2308], ["C", 0.5, 0.8333, 0.2308], ["C", 0.5, 0.3333, 0.2308], ["C", 0.6667, 0.6667, 0.2308], ["C", 0.8333, 0.0, 0.2308], ["C", 0.6667, 0.1667, 0.2308], ["C", 0.8333, 0.5, 0.2308], ["C", 0.0, 0.8333, 0.2308], ["C", 0.0, 0.3333, 0.2308], ["H", 0.1667, 0.6667, 0.2539], ["H", 0.3333, 0.0, 0.2539], ["H", 0.1667, 0.1667, 0.2539], ["H", 0.3333, 0.5, 0.2539], ["H", 0.5, 0.8333, 0.2539], ["H", 0.5, 0.3333, 0.2539], ["H", 0.6667, 0.6667, 0.2539], ["H", 0.8333, 0.0, 0.2539], ["H", 0.6667, 0.1667, 0.2539], ["H", 0.8333, 0.5, 0.2539], ["H", 0.0, 0.8333, 0.2539], ["H", 0.0, 0.3333, 0.2539], ["O", 0.5303, 0.8792, 0.7258], ["La", 0.7034, 0.7088, 0.7915], ["La", 0.3494, 0.498, 0.9299], ["O", 0.6494, 0.313, 0.9624], ["O", 0.4218, 0.167, 0.7996], ["O", 0.635, 0.802, 0.627], ["O", 0.4817, 0.4842, 0.8866], ["O", 0.7617, 0.193, 0.8271], ["La", 0.1511, 0.9513, 0.7887], ["La", 0.176, 0.0607, 0.9332], ["O", 0.7838, 0.9707, 0.6877], ["O", 0.9954, 0.481, 0.964], ["O", 0.6644, 0.319, 0.6253], ["La", 0.4148, 0.384, 0.8387], ["La", 0.7717, 0.8175, 0.9303], ["La", 0.6323, 0.4071, 0.9077], ["O", 0.5701, 0.2819, 0.8603], ["La", 0.2182, 0.9751, 0.6602], ["O", 0.762, 0.9292, 0.8597], ["O", 0.9638, 0.824, 0.6741], ["O", 0.9901, 0.9795, 0.6274], ["La", 0.5198, 0.0117, 0.8067], ["O", 0.2799, 0.5864, 0.7404], ["O", 0.6646, 0.1675, 0.6719], ["La", 0.9562, 0.9493, 0.718], ["O", 0.1815, 0.2636, 0.9078], ["O", 0.6628, 0.8713, 0.9669], ["O", 0.1665, 0.3279, 0.9644], ["O", 0.8041, 0.1608, 0.6256], ["O", 0.1765, 0.8419, 0.963], ["Be", 0.487, 0.6452, 0.6368], ["O", 0.9935, 0.5595, 0.6931], ["La", 0.8056, 0.5085, 0.6594], ["O", 0.1671, 0.8887, 0.8356], ["O", 0.063, 0.8184, 0.7413], ["O", 0.6475, 0.5254, 0.6907], ["La", 0.9338, 0.7792, 0.8567], ["Be", 0.1135, 0.1871, 0.8789], ["O", 0.3821, 0.3868, 0.7219], ["O", 0.4783, 0.9368, 0.8585], ["O", 0.8194, 0.1588, 0.9689], ["O", 0.314, 0.554, 0.842], ["La", 0.1542, 0.3257, 0.7423], ["Be", 0.6889, 0.0261, 0.9539], ["O", 0.7398, 0.044, 0.9208], ["La", 0.5595, 0.9072, 0.6657], ["O", 0.1688, 0.3436, 0.6292], ["La", 0.0843, 0.4744, 0.8659], ["La", 0.3965, 0.3611, 0.6677], ["O", 0.1595, 0.8078, 0.6256], ["O", 0.4348, 0.6164, 0.6707], ["O", 0.9886, 0.9875, 0.8931], ["La", 0.3223, 0.0378, 0.8675], ["La", 0.5266, 0.6425, 0.7179], ["O", 0.4982, 0.5094, 0.6254], ["La", 0.97, 0.2818, 0.9324], ["Be", 0.6618, 0.1764, 0.638], ["O", 0.5438, 0.7991, 0.7835], ["La", 0.3769, 0.8451, 0.9281], ["O", 0.5165, 0.0237, 0.6257], ["La", 0.4965, 0.3256, 0.7599], ["Be", 0.9122, 0.8278, 0.6436], ["O", 0.3651, 0.1656, 0.9655], ["La", 0.9479, 0.1396, 0.8127], ["La", 0.6947, 0.1363, 0.8779], ["O", 0.7549, 0.7439, 0.74], ["O", 0.9678, 0.1989, 0.8705], ["La", 0.1797, 0.5947, 0.6603], ["O", 0.7326, 0.5073, 0.7783], ["O", 0.8359, 0.6866, 0.6252], ["O", 0.0867, 0.3612, 0.7919], ["O", 0.0715, 0.0966, 0.7625], ["O", 0.6786, 0.065, 0.7675], ["O", 0.992, 0.4978, 0.6269], ["La", 0.5363, 0.7254, 0.8651], ["O", 0.526, 0.0216, 0.965], ["O", 0.3367, 0.1759, 0.628], ["La", 0.8409, 0.5769, 0.7302], ["O", 0.1826, 0.8703, 0.9035], ["O", 0.4782, 0.1332, 0.917], ["O", 0.1696, 0.1474, 0.6838], ["O", 0.1964, 0.1838, 0.8511], ["La", 0.2962, 0.6041, 0.7928], ["La", 0.0028, 0.6445, 0.93], ["O", 0.9827, 0.9942, 0.9637], ["O", 0.5167, 0.5105, 0.9627], ["O", 0.9244, 0.8954, 0.8106], ["O", 0.3561, 0.6718, 0.6239], ["O", 0.9781, 0.2504, 0.7087], ["O", 0.6843, 0.601, 0.8366], ["O", 0.1822, 0.5797, 0.9081], ["O", 0.6741, 0.3289, 0.7315], ["O", 0.3365, 0.6753, 0.9641], ["O", 0.5201, 0.7448, 0.9119], ["Be", 0.5849, 0.9064, 0.7575], ["O", 0.8425, 0.678, 0.9628], ["La", 0.7339, 0.1612, 0.7196], ["La", 0.9727, 0.1655, 0.6609], ["La", 0.2608, 0.785, 0.7299], ["O", 0.4415, 0.4833, 0.7884], ["O", 0.9647, 0.5714, 0.8432], ["O", 0.3121, 0.8321, 0.6804], ["La", 0.7544, 0.4136, 0.8231], ["Be", 0.8925, 0.03, 0.8768], ["Be", 0.5098, 0.1648, 0.9516], ["O", 0.8191, 0.6556, 0.9017], ["O", 0.8545, 0.3796, 0.9], ["O", 0.3053, 0.8418, 0.7796]]}, "structure_after_r2scan": {"lattice_angstrom": [[9.228, 5.328, 0.0], [-9.228, 5.328, 0.0], [0.0, 0.0, 46.371]], "sites_fractional": [["Si", 0.0002, 0.4984, 0.5919], ["Si", 0.163, 0.8275, 0.5899], ["Si", 0.9996, 0.996, 0.5901], ["Si", 0.1671, 0.3351, 0.593], ["Si", 0.3349, 0.6665, 0.5899], ["Si", 0.3328, 0.1664, 0.5924], ["Si", 0.4991, 0.4977, 0.5896], ["Si", 0.6605, 0.827, 0.5915], ["Si", 0.4989, 0.0012, 0.5908], ["Si", 0.665, 0.3312, 0.591], ["Si", 0.8319, 0.6695, 0.5889], ["Si", 0.8268, 0.1641, 0.5913], ["C", 0.1662, 0.6629, 0.5772], ["C", 0.3308, 0.9988, 0.5781], ["C", 0.166, 0.167, 0.5788], ["C", 0.332, 0.498, 0.5771], ["C", 0.4996, 0.8349, 0.5772], ["C", 0.499, 0.3311, 0.5777], ["C", 0.6642, 0.6651, 0.5764], ["C", 0.8304, 0.9969, 0.5789], ["C", 0.6647, 0.1664, 0.5767], ["C", 0.8328, 0.5001, 0.5784], ["C", 0.9998, 0.8324, 0.5759], ["C", 0.9979, 0.3305, 0.5787], ["Si", 0.1666, 0.6656, 0.5366], ["Si", 0.333, 0.0, 0.537], ["Si", 0.1668, 0.1671, 0.5373], ["Si", 0.3324, 0.4991, 0.5367], ["Si", 0.5001, 0.8339, 0.5367], ["Si", 0.4997, 0.3325, 0.5368], ["Si", 0.666, 0.6666, 0.5362], ["Si", 0.8323, 0.9992, 0.5372], ["Si", 0.6663, 0.1667, 0.5365], ["Si", 0.8333, 0.4997, 0.537], ["Si", 0.0002, 0.8334, 0.536], ["Si", 0.9998, 0.3328, 0.5374], ["C", 0.1667, 0.5, 0.5232], ["C", 0.3333, 0.8333, 0.5232], ["C", 0.1667, 1.0, 0.5232], ["C", 0.3333, 0.3333, 0.5232], ["C", 0.5, 0.6667, 0.5232], ["C", 0.5, 0.1667, 0.5232], ["C", 0.6667, 0.5, 0.5232], ["C", 0.8333, 0.8333, 0.5232], ["C", 0.6667, 1.0, 0.5232], ["C", 0.8333, 0.3333, 0.5232], ["C", 0.0, 0.6667, 0.5232], ["C", 0.0, 0.1667, 0.5232], ["Si", 0.1667, 0.5, 0.4824], ["Si", 0.3333, 0.8333, 0.4824], ["Si", 0.1667, 1.0, 0.4824], ["Si", 0.3333, 0.3333, 0.4824], ["Si", 0.5, 0.6667, 0.4824], ["Si", 0.5, 0.1667, 0.4824], ["Si", 0.6667, 0.5, 0.4824], ["Si", 0.8333, 0.8333, 0.4824], ["Si", 0.6667, 1.0, 0.4824], ["Si", 0.8333, 0.3333, 0.4824], ["Si", 0.0, 0.6667, 0.4824], ["Si", 0.0, 0.1667, 0.4824], ["C", 0.1667, 0.6667, 0.4688], ["C", 0.3333, 0.0, 0.4688], ["C", 0.1667, 0.1667, 0.4688], ["C", 0.3333, 0.5, 0.4688], ["C", 0.5, 0.8333, 0.4688], ["C", 0.5, 0.3333, 0.4688], ["C", 0.6667, 0.6667, 0.4688], ["C", 0.8333, 0.0, 0.4688], ["C", 0.6667, 0.1667, 0.4688], ["C", 0.8333, 0.5, 0.4688], ["C", 0.0, 0.8333, 0.4688], ["C", 0.0, 0.3333, 0.4688], ["Si", 0.1667, 0.6667, 0.4281], ["Si", 0.3333, 0.0, 0.4281], ["Si", 0.1667, 0.1667, 0.4281], ["Si", 0.3333, 0.5, 0.4281], ["Si", 0.5, 0.8333, 0.4281], ["Si", 0.5, 0.3333, 0.4281], ["Si", 0.6667, 0.6667, 0.4281], ["Si", 0.8333, 0.0, 0.4281], ["Si", 0.6667, 0.1667, 0.4281], ["Si", 0.8333, 0.5, 0.4281], ["Si", 0.0, 0.8333, 0.4281], ["Si", 0.0, 0.3333, 0.4281], ["C", 1.0, 0.5, 0.4146], ["C", 0.1667, 0.8333, 0.4146], ["C", 0.0, 0.0, 0.4146], ["C", 0.1667, 0.3333, 0.4146], ["C", 0.3333, 0.6667, 0.4146], ["C", 0.3333, 0.1667, 0.4146], ["C", 0.5, 0.5, 0.4146], ["C", 0.6667, 0.8333, 0.4146], ["C", 0.5, 1.0, 0.4146], ["C", 0.6667, 0.3333, 0.4146], ["C", 0.8333, 0.6667, 0.4146], ["C", 0.8333, 0.1667, 0.4146], ["Si", 1.0, 0.5, 0.3738], ["Si", 0.1667, 0.8333, 0.3738], ["Si", 0.0, 0.0, 0.3738], ["Si", 0.1667, 0.3333, 0.3738], ["Si", 0.3333, 0.6667, 0.3738], ["Si", 0.3333, 0.1667, 0.3738], ["Si", 0.5, 0.5, 0.3738], ["Si", 0.6667, 0.8333, 0.3738], ["Si", 0.5, 1.0, 0.3738], ["Si", 0.6667, 0.3333, 0.3738], ["Si", 0.8333, 0.6667, 0.3738], ["Si", 0.8333, 0.1667, 0.3738], ["C", 0.1667, 0.6667, 0.3602], ["C", 0.3333, 0.0, 0.3602], ["C", 0.1667, 0.1667, 0.3602], ["C", 0.3333, 0.5, 0.3602], ["C", 0.5, 0.8333, 0.3602], ["C", 0.5, 0.3333, 0.3602], ["C", 0.6667, 0.6667, 0.3602], ["C", 0.8333, 0.0, 0.3602], ["C", 0.6667, 0.1667, 0.3602], ["C", 0.8333, 0.5, 0.3602], ["C", 0.0, 0.8333, 0.3602], ["C", 0.0, 0.3333, 0.3602], ["H", 0.1667, 0.6667, 0.3371], ["H", 0.3333, 0.0, 0.3371], ["H", 0.1667, 0.1667, 0.3371], ["H", 0.3333, 0.5, 0.3371], ["H", 0.5, 0.8333, 0.3371], ["H", 0.5, 0.3333, 0.3371], ["H", 0.6667, 0.6667, 0.3371], ["H", 0.8333, 0.0, 0.3371], ["H", 0.6667, 0.1667, 0.3371], ["H", 0.8333, 0.5, 0.3371], ["H", 0.0, 0.8333, 0.3371], ["H", 0.0, 0.3333, 0.3371], ["Si", 0.9989, 0.4963, 0.9996], ["Si", 0.1687, 0.8347, 0.9992], ["Si", 0.997, 0.9988, 0.9992], ["Si", 0.1685, 0.3329, 1.0], ["Si", 0.3329, 0.6667, 0.9997], ["Si", 0.3397, 0.1687, 0.001], ["Si", 0.5043, 0.5025, 0.9984], ["Si", 0.6656, 0.8382, 0.0015], ["Si", 0.5039, 0.0028, 0.0021], ["Si", 0.6657, 0.3325, 0.9981], ["Si", 0.8352, 0.6697, 0.9981], ["Si", 0.8328, 0.1668, 0.0041], ["C", 0.1654, 0.666, 0.0128], ["C", 0.335, 0.9997, 0.0138], ["C", 0.168, 0.165, 0.0125], ["C", 0.3357, 0.5008, 0.0127], ["C", 0.498, 0.8335, 0.0143], ["C", 0.5033, 0.3368, 0.0134], ["C", 0.6688, 0.6703, 0.0124], ["C", 0.8346, 0.0, 0.015], ["C", 0.6668, 0.1698, 0.015], ["C", 0.8324, 0.5002, 0.0118], ["C", 0.0015, 0.8345, 0.0126], ["C", 0.0024, 0.3337, 0.0143], ["Si", 0.1661, 0.6664, 0.0538], ["Si", 0.3333, 0.9994, 0.0544], ["Si", 0.1667, 0.166, 0.0539], ["Si", 0.3339, 0.5001, 0.0538], ["Si", 0.4992, 0.833, 0.0547], ["Si", 0.501, 0.3344, 0.054], ["Si", 0.6671, 0.6671, 0.0537], ["Si", 0.8339, 0.9994, 0.055], ["Si", 0.6662, 0.1678, 0.055], ["Si", 0.8326, 0.4998, 0.0534], ["Si", 0.0001, 0.8333, 0.0537], ["Si", 0.0009, 0.334, 0.0546], ["C", 0.1667, 0.5, 0.0678], ["C", 0.3333, 0.8333, 0.0678], ["C", 0.1667, 1.0, 0.0678], ["C", 0.3333, 0.3333, 0.0678], ["C", 0.5, 0.6667, 0.0678], ["C", 0.5, 0.1667, 0.0678], ["C", 0.6667, 0.5, 0.0678], ["C", 0.8333, 0.8333, 0.0678], ["C", 0.6667, 1.0, 0.0678], ["C", 0.8333, 0.3333, 0.0678], ["C", 0.0, 0.6667, 0.0678], ["C", 0.0, 0.1667, 0.0678], ["Si", 0.1667, 0.5, 0.1086], ["Si", 0.3333, 0.8333, 0.1086], ["Si", 0.1667, 1.0, 0.1086], ["Si", 0.3333, 0.3333, 0.1086], ["Si", 0.5, 0.6667, 0.1086], ["Si", 0.5, 0.1667, 0.1086], ["Si", 0.6667, 0.5, 0.1086], ["Si", 0.8333, 0.8333, 0.1086], ["Si", 0.6667, 1.0, 0.1086], ["Si", 0.8333, 0.3333, 0.1086], ["Si", 0.0, 0.6667, 0.1086], ["Si", 0.0, 0.1667, 0.1086], ["C", 0.1667, 0.6667, 0.1222], ["C", 0.3333, 0.0, 0.1222], ["C", 0.1667, 0.1667, 0.1222], ["C", 0.3333, 0.5, 0.1222], ["C", 0.5, 0.8333, 0.1222], ["C", 0.5, 0.3333, 0.1222], ["C", 0.6667, 0.6667, 0.1222], ["C", 0.8333, 0.0, 0.1222], ["C", 0.6667, 0.1667, 0.1222], ["C", 0.8333, 0.5, 0.1222], ["C", 0.0, 0.8333, 0.1222], ["C", 0.0, 0.3333, 0.1222], ["Si", 0.1667, 0.6667, 0.1629], ["Si", 0.3333, 0.0, 0.1629], ["Si", 0.1667, 0.1667, 0.1629], ["Si", 0.3333, 0.5, 0.1629], ["Si", 0.5, 0.8333, 0.1629], ["Si", 0.5, 0.3333, 0.1629], ["Si", 0.6667, 0.6667, 0.1629], ["Si", 0.8333, 0.0, 0.1629], ["Si", 0.6667, 0.1667, 0.1629], ["Si", 0.8333, 0.5, 0.1629], ["Si", 0.0, 0.8333, 0.1629], ["Si", 0.0, 0.3333, 0.1629], ["C", 1.0, 0.5, 0.1764], ["C", 0.1667, 0.8333, 0.1764], ["C", 0.0, 0.0, 0.1764], ["C", 0.1667, 0.3333, 0.1764], ["C", 0.3333, 0.6667, 0.1764], ["C", 0.3333, 0.1667, 0.1764], ["C", 0.5, 0.5, 0.1764], ["C", 0.6667, 0.8333, 0.1764], ["C", 0.5, 1.0, 0.1764], ["C", 0.6667, 0.3333, 0.1764], ["C", 0.8333, 0.6667, 0.1764], ["C", 0.8333, 0.1667, 0.1764], ["Si", 1.0, 0.5, 0.2172], ["Si", 0.1667, 0.8333, 0.2172], ["Si", 0.0, 0.0, 0.2172], ["Si", 0.1667, 0.3333, 0.2172], ["Si", 0.3333, 0.6667, 0.2172], ["Si", 0.3333, 0.1667, 0.2172], ["Si", 0.5, 0.5, 0.2172], ["Si", 0.6667, 0.8333, 0.2172], ["Si", 0.5, 1.0, 0.2172], ["Si", 0.6667, 0.3333, 0.2172], ["Si", 0.8333, 0.6667, 0.2172], ["Si", 0.8333, 0.1667, 0.2172], ["C", 0.1667, 0.6667, 0.2308], ["C", 0.3333, 0.0, 0.2308], ["C", 0.1667, 0.1667, 0.2308], ["C", 0.3333, 0.5, 0.2308], ["C", 0.5, 0.8333, 0.2308], ["C", 0.5, 0.3333, 0.2308], ["C", 0.6667, 0.6667, 0.2308], ["C", 0.8333, 0.0, 0.2308], ["C", 0.6667, 0.1667, 0.2308], ["C", 0.8333, 0.5, 0.2308], ["C", 0.0, 0.8333, 0.2308], ["C", 0.0, 0.3333, 0.2308], ["H", 0.1667, 0.6667, 0.2539], ["H", 0.3333, 0.0, 0.2539], ["H", 0.1667, 0.1667, 0.2539], ["H", 0.3333, 0.5, 0.2539], ["H", 0.5, 0.8333, 0.2539], ["H", 0.5, 0.3333, 0.2539], ["H", 0.6667, 0.6667, 0.2539], ["H", 0.8333, 0.0, 0.2539], ["H", 0.6667, 0.1667, 0.2539], ["H", 0.8333, 0.5, 0.2539], ["H", 0.0, 0.8333, 0.2539], ["H", 0.0, 0.3333, 0.2539], ["O", 0.5407, 0.8824, 0.726], ["La", 0.7037, 0.6958, 0.7916], ["La", 0.3474, 0.4929, 0.9307], ["O", 0.6471, 0.31, 0.9624], ["O", 0.4136, 0.136, 0.7957], ["O", 0.6343, 0.7985, 0.6268], ["O", 0.4836, 0.4755, 0.8878], ["O", 0.7511, 0.1747, 0.823], ["La", 0.1503, 0.9341, 0.7883], ["La", 0.1788, 0.0618, 0.9329], ["O", 0.798, 0.9788, 0.6898], ["O", 0.9928, 0.4801, 0.9643], ["O", 0.6658, 0.3204, 0.6268], ["La", 0.4212, 0.3754, 0.8404], ["La", 0.7684, 0.8165, 0.9289], ["La", 0.6363, 0.3957, 0.9077], ["O", 0.5703, 0.2678, 0.86], ["La", 0.2346, 0.9687, 0.6595], ["O", 0.757, 0.9013, 0.8642], ["O", 0.974, 0.8224, 0.672], ["O", 0.998, 0.979, 0.6258], ["La", 0.5173, 0.9881, 0.8039], ["O", 0.2887, 0.5727, 0.7364], ["O", 0.6493, 0.1534, 0.6731], ["La", 0.9601, 0.9248, 0.7173], ["O", 0.1636, 0.2656, 0.9079], ["O", 0.6625, 0.868, 0.9666], ["O", 0.1653, 0.3269, 0.9648], ["O", 0.8028, 0.1576, 0.6268], ["O", 0.1765, 0.8415, 0.9634], ["Be", 0.4873, 0.6393, 0.6366], ["O", 0.0057, 0.5692, 0.6943], ["La", 0.8317, 0.5275, 0.658], ["O", 0.1624, 0.8764, 0.8352], ["O", 0.0631, 0.7985, 0.7421], ["O", 0.665, 0.5122, 0.6912], ["La", 0.9332, 0.7678, 0.8566], ["Be", 0.1148, 0.1746, 0.8795], ["O", 0.4007, 0.3811, 0.7206], ["O", 0.485, 0.9234, 0.8537], ["O", 0.8164, 0.1549, 0.9693], ["O", 0.3074, 0.5338, 0.8402], ["La", 0.1642, 0.311, 0.734], ["Be", 0.6868, 0.0232, 0.9543], ["O", 0.7297, 0.0396, 0.9211], ["La", 0.5633, 0.902, 0.6651], ["O", 0.1689, 0.3417, 0.6288], ["La", 0.0841, 0.4579, 0.8667], ["La", 0.4257, 0.3558, 0.6667], ["O", 0.1488, 0.8113, 0.6246], ["O", 0.4454, 0.6076, 0.6707], ["O", 0.0017, 0.9905, 0.8914], ["La", 0.3263, 0.0218, 0.8673], ["La", 0.5327, 0.636, 0.7175], ["O", 0.5003, 0.5062, 0.625], ["La", 0.9656, 0.2804, 0.9335], ["Be", 0.6591, 0.1739, 0.6391], ["O", 0.5448, 0.7879, 0.7811], ["La", 0.3803, 0.8441, 0.9298], ["O", 0.5126, 0.0209, 0.6263], ["La", 0.498, 0.3136, 0.7602], ["Be", 0.9297, 0.8292, 0.6411], ["O", 0.3626, 0.1642, 0.9659], ["La", 0.931, 0.1267, 0.8003], ["La", 0.7021, 0.1193, 0.8754], ["O", 0.7565, 0.7245, 0.74], ["O", 0.9726, 0.1818, 0.8638], ["La", 0.1806, 0.5597, 0.663], ["O", 0.7346, 0.4966, 0.7795], ["O", 0.8349, 0.6887, 0.6242], ["O", 0.0833, 0.3508, 0.7816], ["O", 0.0787, 0.0863, 0.7579], ["O", 0.7424, 0.0455, 0.7653], ["O", 0.0037, 0.4995, 0.6274], ["La", 0.528, 0.7102, 0.8649], ["O", 0.5247, 0.0205, 0.9656], ["O", 0.3376, 0.1718, 0.6279], ["La", 0.8438, 0.5558, 0.7318], ["O", 0.186, 0.8642, 0.9042], ["O", 0.4701, 0.1286, 0.9178], ["O", 0.183, 0.1421, 0.6856], ["O", 0.2284, 0.1773, 0.8575], ["La", 0.2921, 0.5784, 0.7904], ["La", 0.0065, 0.6476, 0.9308], ["O", 0.9853, 0.9945, 0.9633], ["O", 0.5133, 0.5067, 0.9631], ["O", 0.9226, 0.8902, 0.8093], ["O", 0.3537, 0.666, 0.6251], ["O", 0.0077, 0.2946, 0.6983], ["O", 0.6865, 0.5896, 0.8369], ["O", 0.175, 0.5691, 0.9086], ["O", 0.6797, 0.3023, 0.7363], ["O", 0.3354, 0.6722, 0.9645], ["O", 0.5135, 0.7384, 0.9114], ["Be", 0.6136, 0.899, 0.7557], ["O", 0.8415, 0.6787, 0.9627], ["La", 0.7577, 0.159, 0.7173], ["La", 0.9865, 0.1521, 0.6583], ["La", 0.264, 0.771, 0.729], ["O", 0.4464, 0.4716, 0.7884], ["O", 0.9658, 0.5577, 0.8436], ["O", 0.3172, 0.8152, 0.6798], ["La", 0.7571, 0.402, 0.8236], ["Be", 0.9043, 0.0205, 0.8722], ["Be", 0.5058, 0.1615, 0.9522], ["O", 0.8222, 0.6507, 0.902], ["O", 0.8481, 0.3585, 0.8976], ["O", 0.2952, 0.814, 0.7797]]}, "definitions": "The barrier for holes is the channel's valence edge less the insulator's, and that for electrons is the insulator's conduction edge less the channel's. By our own rule, the glass's valence edge passes over one filled level for every 20 anions, which in oxides usually puts it 0.2 to 0.7 eV under the highest, and with nitrogen can put it further. Its conduction edge passes over up to as many empty levels that are spread over fewer than ten atoms.", "run_times": ["r²SCAN and HSE06 on the channel's crystal (8 atoms): 8 s on 16 vCPUs (Intel Xeon).", "melt, quench and vibrations of the glass with PET-MAD, 6 runs (96 atoms): 1,559 to 2,398 s each on 4 vCPUs (AMD EPYC).", "r²SCAN relaxation of the glass in the DFT code, 6 runs (96 atoms): 263 to 1,312 s each on 16 vCPUs (Intel Xeon).", "levels of the glass in the DFT code, once with HSE06 and twice with dielectric-dependent PBE0, 6 runs (96 atoms): 370 to 572 s each on 16 vCPUs (Intel Xeon).", "melt and quench of the insulator on the channel with PET-MAD, 10 runs (276 atoms): 1,299 to 2,376 s each on 16 vCPUs (AMD EPYC).", "r²SCAN relaxation of the stack in the DFT code, 10 runs (372 atoms): 237 to 580 s each on 16 vCPUs (Intel Xeon)."]}